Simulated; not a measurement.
{"fragment": "H2O", "formula": "H2O", "covered_by": "(Cp)*, 3 in the cell, or 1.7 a nm²", "abbreviations": {"Cp": "cyclopentadienyl, C5H5"}, "face": "Rh(211)", "about": "Part of a network of reactions for the thermal atomic layer deposition of Rh on itself. The slab was cut from the crystal at rev-vdW-DF2's lattice (a = 3.811 Å), and is 8.4 Å thick, with its lowest 50% of atoms held. It has (111) terraces three atoms wide, between (100) steps. In rev-vdW-DF2's tests of this slab with Cl, CO and an adatom, a finer k-mesh than the energies' moved an energy of adsorption by up to 0.02 eV (1.3%), a wider cell (where the site was the same) by 0.006 eV (0.4%), and more held layers by 0.03 eV (1.7%), where the percentages are of those energies' mean size. The clean slab has no moment in rev-vdW-DF2, but r²SCAN+rVV10 has a magnetic state that is 2 meV an atom lower, which isn't used.", "method": "Plane-wave PAW DFT in our DFT code. rev-vdW-DF2 made the structures and vibrations, from starts that learned potentials proposed, and r²SCAN+rVV10, optB88-vdW and RPBE are single points on those structures. optB88-vdW is close kin to rev-vdW-DF2, so their agreement shows little. RPBE has no dispersion, so it binds large fragments too weakly, to the slab and to each other. A star marks what is adsorbed. Energies are electronic, with no zero-point energy unless they say so. PET-MAD ran with D3 dispersion. The slab is Rh120, with its lowest 60 atoms held, in a cell of 1.78 nm² by 25 Å, with a dipole correction. Its k-mesh is 2×2 shifted for structures and 2×2 shifted for energies, which are extrapolated from a Gaussian smearing of 0.2 eV. Each energy had a search for lower electronic states. rev-vdW-DF2's also tested for a magnet, and the other methods have spin only where it found one. In a bond or a structure the slab's atoms are marked (s) and the layer's (l), and z is from the slab's highest atom under the layer alone. Atoms count as bonded within 1.22 times the sum of their covalent radii plus 0.1 Å, and hollows of different stacking aren't told apart. Wavenumbers are with the slab held still, so by the reduced mass the stretch of a bond to one of its atoms is too low, by up to about half where that atom is much the lighter. The layer is held still too, so the stretch of a heavy atom's bond to one of its light atoms can be several times too low. The layer's copies are spectators, and whatever the equation names is added to them. Every structure has that same count, which stay whole on the slab but are arranged anew, and its energy is taken against the layer alone, as its own search arranged it, which needn't be the lowest way. What is added can squeeze the spectators into the rest of a small cell, which can cost more than on a wide face at this coverage. Only a metal atom that is added, bare or in a complex, may bond to spectators, and not if one of its ligands is their like. Any other bond to one counts as another species, and so as another step. Whether such a layer would form, or last at a process's temperature, isn't tested here.", "the_layer_alone_in_rev-vdW-DF2": {"copies_by_their_bonds": {"C to 1 Rh (×5)": 3}}, "known_errors": ["Against 9 binding energies of H, O and small molecules on Ru, Rh and Ir, derived from measurements, the mean absolute error was 0.33 eV (29% of the mean size) in rev-vdW-DF2, 0.49 (43%) in r²SCAN+rVV10, 0.33 (29%) in optB88-vdW and 0.29 (25%) in RPBE. In rev-vdW-DF2, all of them were too strong. RPBE's error is mostly that of NH₃ and two alkanes, which it binds too weakly or not at all. In rev-vdW-DF2, 7 differences between them of over 0.2 eV (0.61 on average) were 25% off, and 100% had the right sign. So rev-vdW-DF2 missed our pass mark (0.2 eV and 25%, with differences under 50% off and 85% right in sign). Trends between faces are barely tested. No measured case had a halogen, a precursor or a large ligand, or was on Mo or a compound.", "That check is of clean faces. Among spectators only two values were checked, water's binding among O on Ru and CO's barrier to burning among O on Rh (with 0.44 of a layer, against the measured 0.5), and the mean absolute error was 0.18 eV (20% of the mean size) in rev-vdW-DF2, 0.33 (37%) in r²SCAN+rVV10, 0.18 (21%) in optB88-vdW and 0.27 (30%) in RPBE. These are too few for a pass.", "A lower arrangement may exist. A fragment that is no step's reactant has seldom had such a start.", "Of 161 random states and tops on covered faces, a search twice as long from another seed found one lower by over 0.1 eV for 29 (18%), by 1.12 eV at most, and only a higher one for 25. It found one for 1 of the 2 that had none.", "In 14 random cases with no spin in the narrower cells, VASP's r²SCAN+rVV10 gave the saddles' heights over their two ends within 0.008 eV of this program's on average (1.0% of their mean size), and 0.04 eV at worst."], "search": "The learned potential PET-MAD relaxed 66 starts, and then 32 changes to the lowest. Another learned potential relaxed the lowest again. DFT relaxed 4 of the proposed structures.", "reaction": "H2O(g) → H2O*", "its_energy_eV": {"covered": {"rev-vdW-DF2": -0.63, "r²SCAN+rVV10": -0.77, "optB88-vdW": -0.64, "RPBE": -0.15, "range": "0.62 eV, 113% of their mean size (0.14 eV without RPBE)", "signs": "agree"}, "clean": {"rev-vdW-DF2": -0.65, "r²SCAN+rVV10": -0.8, "optB88-vdW": -0.65, "RPBE": -0.23}}, "rise_from_the_clean_face_eV": {"rev-vdW-DF2": 0.02, "r²SCAN+rVV10": 0.02, "optB88-vdW": 0.01, "RPBE": 0.08, "range": "0.07 eV, of values near zero (0.01 eV without RPBE)", "signs": "too near zero to tell"}, "in_rev-vdW-DF2": {"bonded": "O to 1 Rh", "bonded_on_the_clean_face": "O to 1 Rh", "bonds_to_the_slab_Å": {"O1–Rh(s)": [2.33]}, "own_bonds_Å": {"O1–H2": 0.99, "O1–H3": 0.98}, "bader_charge_e": 0.01, "bader_charges_e": {"O1": -1.1, "H2": 0.55, "H3": 0.56}, "work_function_eV": {"the_layer_alone": 4.18, "with_it": 4.19}, "wavenumbers_cm-1": "70 97 171 194 530 608 1542 3384 3511", "to_the_nearest_spectators_Å": ["O1–H(l) 2.91", "H2–H(l) 3.19", "O1–H(l) 3.23"], "structure_Å": "O1 0.00 0.00 1.65; H2 0.46 0.74 1.18; H3 0.58 -0.77 1.45; Rh(s) -1.56 -0.34 -0.04; H(l) -1.26 2.45 2.59; H(l) 2.94 2.52 2.11; H(l) -2.33 -2.15 2.26"}, "notes": ["Some of the clean face's values are from a cell of another width."], "run_times": ["a search for a fragment's layers with the learned potential PET-MAD (220 atoms): 8,551 s on 16 vCPUs (AMD EPYC).", "anneals by molecular dynamics, and relaxations with a learned potential, and not DFT (150 atoms): 144 s on one shared H100.", "relaxations with a learned potential, and not DFT, 2 runs (150 to 153 atoms): 2 s each on one shared H100.", "rev-vdW-DF2 relaxation of a slab in our DFT code, 8 runs (150 to 153 atoms): 359 to 1,028 s each on 16 vCPUs (AMD EPYC, Intel Xeon).", "rev-vdW-DF2 single point on a slab in our DFT code, with a search for lower electronic states, 4 runs (150 to 153 atoms): 117 to 1,045 s each on 16 vCPUs (AMD EPYC, Intel Xeon).", "a search for a fragment's poses with the learned potential PET-MAD (123 atoms): 554 s on 16 vCPUs (Intel Xeon).", "a search for a fragment's poses among spectators with the learned potential PET-MAD (153 atoms): 492 s on 16 vCPUs (AMD EPYC).", "r²SCAN+rVV10 single point on a slab in our DFT code, with a search for lower electronic states, 2 runs (150 to 153 atoms): 335 to 392 s each on 16 vCPUs (AMD EPYC).", "optB88-vdW single point on a slab in our DFT code, with a search for lower electronic states, 2 runs (150 to 153 atoms): 94 to 198 s each on 16 vCPUs (AMD EPYC, Intel Xeon).", "RPBE single point on a slab in our DFT code, with a search for lower electronic states, 2 runs (150 to 153 atoms): 78 to 96 s each on 16 vCPUs (AMD EPYC, Intel Xeon).", "rev-vdW-DF2 force constants of an adsorbate by finite differences in our DFT code (153 atoms): 958 s on 16 vCPUs (AMD EPYC)."]}